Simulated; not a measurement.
{"formula": "Y5Sn3", "space_group": "P6_3/mcm", "property": "relaxed structure and ground state", "method": {"name": "rVV10", "program": "VASP 6.6.1", "in_general": "The crystal is relaxed with density functional theory in VASP, a plane-wave PAW code, using rVV10, a nonlocal van der Waals functional, with spin. DFT starts from a learned potential's guess (PET-MAD or PET-OMat) where that lies near the starting structure, and from the starting structure too where the guess goes far. A few collinear magnetic orders are tried wherever a moment survives, and the relaxation keeps the starting symmetry unless such an order lowers it. All this is at 0 K, for perfectly ordered crystals, without zero-point energy, spin–orbit coupling or a Hubbard U. VASP gives the energies, forces and stresses, and our own optimiser moves the atoms and the cell, with the stress corrected for the finite cutoff."}, "values": {"volume_Å3_per_atom": 28.91, "density_g_per_cm3": 5.75, "formation_energy_eV_per_atom": -0.72, "band_gap_eV": 0.0, "magnetic_order": "none"}, "structure": {"cell": {"a": 9.005, "c": 6.586}, "sites": [["Y", "4d", "1/3", "2/3", 0], ["Y", "6g", 0.2371, 0, 0.25], ["Sn", "6g", 0.6049, 0, 0.25]], "relaxed_in": "rVV10", "starting_structure": "a measured one from the Crystallography Open Database", "before_relaxation": {"space_group": "P6_3/mcm", "cell": {"a": 8.902, "c": 6.536}, "sites": [["Y", "4d", "1/3", "2/3", 0], ["Y", "6g", 0.25, 0, 0.25], ["Sn", "6g", 0.61, 0, 0.25]]}}, "measured": ["Measured at an unlisted temperature: a = 8.902 Å and c = 6.536 Å (Acta Chemica Scandinavica 18, 2394, 1964; COD 1527516). The relaxed volume is 3.1% larger. In the measured cell, the relaxed fractional coordinates put every atom within 0.12 Å of its measured place."], "notes_on_the_results": {"notes": ["Relaxed Y₅Sn₃: space group P6_3/mcm, 16 atoms in the primitive cell, 28.91 Å³ per atom, 5.75 g/cm³", "Neighbours: Y1 has 6 Sn at 3.22 Å and 8 Y (2 at 3.29 and 6 at 3.88 Å). Y2 has 5 Sn (2 at 3.10, 1 at 3.31 and 2 at 3.59 Å) and 10 Y (2 at 3.70, 4 at 3.88 and 4 at 3.92 Å). Sn has 9 Y at 3.10 to 3.59 Å. The shortest Sn–Sn distance is 3.80 Å.", "Formation energy: −0.720 eV per atom, from hcp Y (space group P6_3/mmc) and grey Sn (space group Fd-3m).", "Magnetism: no moments. No lower state came from starting with parallel spins.", "Band gap (rVV10): none, so it is a metal. The density of states at the Fermi level, averaged over about 0.1 eV, is 0.58 per eV per atom."]}, "run_times": {"this_calculation": ["VASP, rVV10 single point, 4 runs (16 atoms): from 1.8 min (12 k-points, spin-polarised, light settings) to 4.4 min (150 k-points) on 32 vCPUs, summing to 12 min.", "The learned potential PET-OMat, finite-difference Hessian to precondition DFT's relaxation (16 atoms): 10 s on 4 vCPUs (AMD EPYC).", "VASP, rVV10 relaxation (16 atoms, 80 k-points, 4 steps): 8.8 min on 32 vCPUs (Intel Xeon).", "VASP, rVV10 single point with band energies (16 atoms, 150 k-points, bands at 35 k-points): 12 min on 32 vCPUs (Intel Xeon).", "Together these used 17 vCPU-hours."]}}